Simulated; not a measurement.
{"defect": "a vacancy of O", "place": "0.4 Å into the amorphous Si₄O₅N₂ from interface 2, Si(001) under Si₄O₅N₂", "stack": "Si₄O₅N₂ on Si(001)", "series": ["the O vacancy in a stack of Si₄O₅N₂ on Si(001), by its depth at interface 2, Si(001) under Si₄O₅N₂"], "model": "The clean cell has 236 atoms and is 11.5 × 11.5 Å in the plane. It repeats 18 Å of Si and 11 Å of amorphous Si₄O₅N₂, with no vacuum. In the plane the Si has r²SCAN's lattice constant (a = 5.444 Å). The film is one small, fully bonded network of about 2.4 g/cm³, which stands in for the glass. The channel's atoms with one, two and three bonds to O or N number 4, 4 and 1 at interface 1, and 4, 5 and 3 at interface 2. The cell is one of 48 networks that were annealed by switching bonds under a model of springs, with six H atoms on chosen sorts of site. The learned potential PET-MAD relaxed the lowest, and r²SCAN chose among eight for a low energy, a clean gap, a small field in the channel and a usual density. The cell was aged until 47 anneals and pushes with PET-MAD proposed nothing that r²SCAN put 0.01 eV lower. r²SCAN then relaxed its atoms and its period. A real interface has many local structures, and this is only one.", "method": "Plane-wave PAW DFT in our DFT code, with waves that fade out about a cutoff of 510 eV and end at 561, the one k-point (¼, ¼, ¼) and 0.01 eV of Gaussian smearing. The meta-GGA r²SCAN and the screened hybrid HSE06 each relaxed all the atoms, at a fixed lattice. The learned potential PET-MAD, which knows no charge, relaxed 48 starts near this site and proposed 17 forms. Rough neutral single points, and then the relaxed states' orbitals, suggested which charges could be stable with the Fermi level between about -1.6 and 2.7 eV on HSE06's scale below. No charge past ±4 was tried, nor past ±2 in a cell that differs from the clean one only by an O atom or an added H. r²SCAN relaxed the likeliest forms, and some that were built by rule, with the charge +2, +1, 0, −1 or −2. In each charge that it held, it also relaxed any new form among the lowest two that another learned potential found from those forms and 32 or more distortions. That search had two rounds, whose starts and forms are counted together, repeats included. The second had more and other distortions, and handed up to twice as many forms to r²SCAN. HSE06 relaxed the lowest of them and further starts, with the charge 0. Each charge's lowest state was then solved again, in every functional, with a free spin and a search for lower electronic states. A charge counts only if it stays at the defect. Its periodic images are removed by this study's own solution of Komsa and Pasquarello's model, with a Gaussian charge and a fitted dipole between layers of calculated permittivity, lined up at the far atoms. As a check, HSE06 relaxed each state again in a cell of twice the area, without that search. A layer's band edges are calculated apart, in the same functional on a k-mesh, and lined up by the potential at its inner atoms. They are the bulk material's, and lack a thin layer's confinement, though a monolayer's are those of the lone sheet. A crystal's have r²SCAN's shift from spin–orbit coupling, which nothing else has, and a glass's lie in the tails of its bands. No energy has vibrations or temperature.", "known_errors": "Against 10 measured levels of dangling bonds at Si and SiC under SiO₂, HSE06 was 0.58 eV off on average (28% of the gap). That failed our check, as it did no better between like cases than predicting no change. On Si its +1/0 levels were on average 0.31 eV too low (28%), and its 0/−1 levels 0.13 eV too high (12%). On SiC those of a C adatom over a second-layer C, which may not be the measured centre, were 2.01 eV too high (62%). Against 46 measured levels of main-group defects in bulk crystals, placed in the middle of such stacks' channels, HSE06 gave a value for 43, and was 0.13 eV off on average (7% of the gap). That missed our marks, but beat predicting no change between like cases. Against 24 measured levels of transition metals placed likewise, HSE06 was 0.18 eV off on average (13% of the gap). That passed our check. Against 9 measured levels in insulators, which are less surely assigned, HSE06 gave a value for 7, and was 0.54 eV off on average (8% of the insulator's calculated gap), mostly too low. That missed our marks, but beat predicting no change between like cases. Against 36 measured valence offsets at insulators, HSE06 was 0.73 eV off on average (36% of their size), mostly too low. That missed our marks, but beat predicting no change between like cases. HSE06's isotropic hyperfine couplings were a median of 22% from 9 measured ones. That missed our marks, but beat predicting no change between like cases. A 4×4 k-mesh moved r²SCAN's formation energies of seven defects by up to 0.03 eV (about 1%) in a stack on Si that is 12 Å wide, and a Si vacancy's by 0.18 eV (about 5%) in one of 11 Å. The search for forms had one round unless the method says two, and it can miss a lower one, above all in a glass. After one round, a harder search put some charge over 0.1 eV lower in r²SCAN in 18 of 70 random defects, by 0.55 eV on average (19% of those formation energies) and up to 1.3. After two, a third round did so in 8 of 50 others, by 0.47 eV on average (23% of those formation energies) and up to 1.0. A state with fewer than two unpaired electrons had our DFT code's light search for lower electronic states, and its standard one lowered none of 180 such states. In 139 defects, VASP's r²SCAN levels on the same structures differed by 0.02 eV on average (0.8% of the first layer's HSE06 gap).", "notes": ["Other charges were tried only in r²SCAN, which gave none that HSE06 took up. This cell can't show a shallow level.", "The defect may have further levels in its own layer's wider gap, since a charge whose orbital lies in the bands of Si can't be kept on it here."], "conventions": "Edges, levels and orbitals count from each functional's own valence edge of Si, where that layer comes nearest to the defect. A formation energy has the Fermi level there, and exchanges atoms with O₂ molecules. Atoms keep their numbers in the clean stack. The near atoms' places count from the defect's centre, with z across the layers. Each is at its periodic image nearest that, so a bond may cross the cell's edge. An IAO charge is an atom's charge in our DFT code's intrinsic atomic orbitals.", "the_site_in_the_clean_stack_in_HSE06": {"atoms": [{"atom": "O193", "bonds_angstrom": ["Si 1.614", "Si 1.634"], "bond_angles_degrees": [149.1], "iao_charge": -0.89}], "distances_between_its_neighbours_angstrom": [3.13]}, "band_edges_eV": {"HSE06": {"Si": {"valence": 0.0, "conduction": 1.13}, "amorphous Si₄O₅N₂": {"valence": -2.22, "conduction": 3.78}}, "HISS": {"Si": {"valence": 0.0, "conduction": 1.41}, "amorphous Si₄O₅N₂": {"valence": -2.56, "conduction": 4.3}}, "TASK": {"Si": {"valence": 0.0, "conduction": 1.0}, "amorphous Si₄O₅N₂": {"valence": -2.15, "conduction": 4.47}}, "r²SCAN": {"Si": {"valence": 0.0, "conduction": 0.76}, "amorphous Si₄O₅N₂": {"valence": -1.82, "conduction": 3.22}}, "G₀W₀ from HSE06, in the bulk crystal, on HSE06's scale, with no like correction to the defect's levels": {"known_error": "G₀W₀'s edges aren't shown to be better than the hybrids'. It has no vertex terms or vibrations, its gap of Si is 1.41 eV, or 26% over the 1.12 measured at room temperature, and a start from r²SCAN made seven crystals' gaps 6 to 15% narrower.", "Si": {"valence": -0.55, "conduction": 0.86}}}, "lowest held charges as the Fermi level rises through the gap of Si": {"HSE06": ["0"], "HISS": ["0"], "TASK": ["0"], "r²SCAN": ["0"]}, "charge_states": [{"charge": "0", "formation_energy_eV": {"HSE06": 4.88, "HISS": 5.32, "r²SCAN": 5.02}, "in_HSE06": {"net_spin_moment_mu_B": 0, "atoms": [{"atom": "Si156", "bonds_angstrom": {"O220": 1.653, "N130": 1.807, "Si6": 2.304, "Si7": 2.557}, "bond_angles_degrees": [93.3, 100.8, 106.0, 106.7, 114.3, 135.8], "iao_charge": 0.9, "iao_charge_in_the_clean_stack": 1.38}, {"atom": "Si7", "bonds_angstrom": {"O201": 1.642, "Si17": 2.44, "Si18": 2.468, "Si156": 2.557}, "bond_angles_degrees": [95.5, 107.4, 107.5, 109.4, 113.6, 123.1], "iao_charge": 0.56, "iao_charge_in_the_clean_stack": 1.08}], "distances_across_the_defect_angstrom": {"Si156–Si7": 2.56}, "new_bonds_angstrom": {"Si7–Si156": 2.56}, "largest_move_of_a_host_atom_angstrom": {"within 5 Å": 0.41, "beyond": 0.11}, "included_correction_for_periodic_images_eV": 0.0, "near_atoms_angstrom": {"Si7": [1.04, -0.21, 0.72], "Si156": [-1.2, -0.66, -0.43], "O201": [2.16, 0.04, -0.45], "O220": [-0.92, -2.15, -1.09], "N130": [-2.27, 0.23, -1.59], "O221": [-1.09, 2.57, -0.98], "Si6": [-2.79, -0.66, 1.24], "Si17": [1.32, 1.46, 2.48], "Si153": [-1.66, 1.7, -2.24], "Si18": [1.53, -2.16, 2.16], "Si162": [0.22, 3.4, -0.51], "N123": [1.45, 2.77, -1.53], "N145": [-0.29, 1.51, -3.25], "O121": [-2.86, 2.06, 1.01], "Si14": [-2.55, 1.28, 2.46], "Si168": [3.61, 0.14, -1.13], "Si8": [1.5, 3.47, 1.4]}}, "change of HSE06's formation energy in a cell of twice the area, eV": -0.06, "higher_forms_without_the_electronic_search": {"r²SCAN": [{"eV_higher": 0.24, "net_spin_moment_mu_B": 0, "new_bonds_angstrom": {"Si5–Si6": 2.37, "Si14–Si15": 2.42}, "broken_bonds_angstrom": {"Si5–Si15": 3.73, "Si6–Si14": 3.56}}]}}], "charges_tried_and_not_held": {"r²SCAN": {"+2": "a hole lay in the stack's own filled states, wholly or in part", "+1": "a hole lay in the stack's own filled states, wholly or in part", "−1": "an electron lay in the stack's own empty states, wholly or in part", "−2": "an electron lay in the stack's own empty states, wholly or in part"}}, "agreement_of_the_functionals": {"formation_energies_of_one_sign": "1 of 1"}, "run_times": ["r²SCAN relaxation in our DFT code, 15 runs (235 to 236 atoms): 60 to 766 s each on 16 vCPUs (AMD EPYC, Intel Xeon).", "search of the defect's forms with the learned potential PET-MAD, 2 runs (235 atoms): 283 to 294 s each on 16 vCPUs (Intel Xeon).", "r²SCAN single point with a search for lower states in our DFT code, 2 runs (235 to 236 atoms): 93 to 135 s each on 16 vCPUs (AMD EPYC, Intel Xeon).", "r²SCAN rough single points on the proposed forms in our DFT code, 5 runs (235 atoms): 34 to 135 s each on 16 vCPUs (AMD EPYC, Intel Xeon).", "relaxations with a learned potential, and not DFT, 2 runs (235 atoms): 6 to 12 s each on one shared H100.", "HSE06 relaxation in our DFT code (236 atoms): 245 s on 16 vCPUs (AMD EPYC).", "HSE06 single point with a search for lower states in our DFT code, 2 runs (235 to 236 atoms): 27 to 29 s each on one H200.", "HSE06 relaxation in our DFT code, 3 runs (235 to 472 atoms): 15 to 36 s each on one H200.", "HISS single point with a search for lower states in our DFT code, 2 runs (235 to 236 atoms): 45 to 48 s each on one H200.", "TASK single point with a search for lower states in our DFT code, 2 runs (235 to 236 atoms): 90 to 123 s each on 16 vCPUs (AMD EPYC, Intel Xeon)."]}